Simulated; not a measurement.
{"formula": "Hg3Te2Cl2", "space_group": "I2_13", "property": "Bader charges", "method": {"name": "r²SCAN+rVV10, with Bader's analysis of the density", "program": "our DFT code", "known_error": "In our tests on over 100 crystals, our DFT code's and VASP's mean charges of an element differed by 0.01 e in the median, and by about 0.3 e at most, in perchlorates, where our DFT code's match a calculation with all the electrons."}, "notes": ["A Bader charge is not an oxidation state: in a salt it's usually smaller, and in an alloy it also counts how the atoms share the space.", "Our own script averages the atoms' charges, and gives any maximum of the density on a bond between two like atoms of a non-metal or metalloid to those atoms.", "The values leave out spin–orbit coupling.", "The remaining notes are on the crystal's structure and ground state.", "The gap in r²SCAN+rVV10 is typically 20 to 30% too narrow, by our tests."], "values": {"mean_charges_e": {"Hg": 0.4, "Te": 0.08, "Cl": -0.68}, "mean_basin_volumes_Å3": {"Hg": 25.1, "Te": 34.7, "Cl": 28.6}}, "structure": {"cell": {"a": 9.312}, "sites": [["Hg", "12b", 0.3129, 0, 0.25], ["Te", "8a", 0.2861, 0.2861, 0.2861], ["Cl", "8a", 0.0272, 0.0272, 0.0272]], "relaxed_in": "r²SCAN+rVV10", "starting_structure": "a measured one from the Crystallography Open Database"}, "ground_state": {"method": "r²SCAN+rVV10", "program": "our DFT code", "energy_above_hull_meV_per_atom": 0, "magnetic_order": "none"}, "notes_on_the_results": {"notes": ["The remaining notes are on the crystal's structure and ground state.", "An estimate puts this formula's other structure higher. It rests on a stored DFT result in our DFT code's r²SCAN, shifted by a fit to the scale of our DFT code's r²SCAN+rVV10. Only the shift depends on a structure that a learned potential relaxed."]}, "run_times": {"this_property": ["Our DFT code, r²SCAN+rVV10 single point with Bader charges (14 atoms, 5×5×5 k-mesh): 46 s on 4 vCPUs (AMD EPYC)."]}}